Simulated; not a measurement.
{"formula": "AgAl5Te8", "space_group": "P-42m", "property": "phonon spectrum", "method": {"name": "harmonic phonons by finite displacements in r²SCAN+rVV10", "program": "The DFT code for the forces and phonopy 4.13 for the interpolation, with our own scripts for the force constants and sums", "known_error": "In our tests of r²SCAN on insulators without moments, the highest optical frequency at Γ, without any longitudinal shift, was typically 1.3% from the measured one (91 crystals) and the entropy at 298 K 1.2% (62), with nine in ten within about 6 and 4%, but one soft polar mode was 30% too low."}, "notes": ["The force constants are from frozen waves at 6 distinct wavevectors, on a superlattice that is at least 11 Å across.", "The LO–TO splitting is from Born charges and ε∞ found by perturbation theory with r²SCAN.", "The optical frequencies at Γ are without the shift of the longitudinal modes.", "The sums over the modes are given whether or not the crystal survives to each temperature, and leave out anharmonicity and thermal expansion.", "An instability between the calculated wavevectors could be missed, as could a weak one to a uniform strain.", "The Debye temperature is that of a Debye spectrum with the same mean frequency, and can lie far from the usual one, which rests on the sound waves.", "The dispersion's lines are in the reciprocal axes of the conventional cell, and run from Γ up to the wave that doubles the primitive cell. A point with * is interpolated, which is least sure for the lowest branches, and can make a real mode imaginary. At ζ = 0 the longitudinal modes have their shift for that direction.", "The values leave out spin–orbit coupling.", "The remaining notes are on the crystal's structure and ground state.", "r²SCAN+rVV10 puts Cu's and Ag's filled d levels too high, so such a compound's gap is typically 0.6 to 1.1 eV too narrow, and can close."], "caution": "The crystal's structure or ground state is in some doubt; see the notes after the results.", "structure": {"cell": {"a": 5.94, "c": 12.338}, "sites": [["Ag", "1a", 0, 0, 0], ["Al", "1b", 0.5, 0.5, 0.5], ["Al", "4m", 0, 0.5, 0.2516], ["Te", "4n", 0.2329, 0.2329, 0.3871], ["Te", "4n", 0.2696, 0.2696, 0.8716]], "relaxed_in": "r²SCAN+rVV10", "starting_structure": "a calculated one, made by putting other elements into a structure from the Materials Project or the Crystallography Open Database and relaxing it with the learned potential PET-OMat"}, "values": {"has_imaginary_modes": false, "highest_frequency_cm-1": 368, "optical_frequencies_at_gamma_cm-1": [36, 36, 52, 53, 53, 66, 67, 67, 68, 74, 74, 85, 86, 86, 95, 105, 113, 130, 132, 132, 136, 143, 144, 145, 239, 239, 265, 265, 283, 285, 285, 303, 303, 319, 319, 343, 343, 356, 366], "highest_longitudinal_frequency_at_gamma_cm-1": 368, "frequencies_at_zone_boundary_cm-1": {"Z": [21, 21, 30, 30, 36, 42, 52, 52, 62, 68, 68, 74, 75, 75, 80, 86, 86, 93, 110, 113, 132, 132, 132, 138, 138, 143, 146, 239, 239, 265, 265, 283, 284, 297, 303, 303, 322, 322, 339, 339, 367, 367], "M": [28, 28, 36, 40, 40, 43, 45, 54, 58, 59, 59, 61, 71, 71, 77, 87, 89, 106, 120, 120, 130, 135, 135, 138, 143, 145, 145, 247, 248, 255, 288, 300, 300, 302, 303, 304, 323, 323, 338, 341, 341, 346], "A": [29, 29, 40, 41, 45, 45, 48, 54, 57, 62, 62, 66, 66, 66, 74, 80, 90, 111, 119, 119, 127, 138, 139, 139, 142, 142, 143, 247, 248, 255, 289, 300, 300, 302, 303, 304, 323, 323, 336, 340, 340, 344], "X": [36, 43, 44, 45, 52, 57, 59, 64, 67, 74, 75, 78, 83, 84, 89, 89, 94, 96, 109, 114, 120, 121, 127, 134, 137, 141, 141, 250, 254, 258, 270, 275, 297, 297, 310, 313, 321, 322, 325, 329, 332, 345], "R": [39, 42, 44, 45, 53, 58, 61, 62, 73, 74, 75, 77, 79, 84, 88, 90, 94, 97, 107, 113, 120, 120, 130, 134, 136, 140, 142, 250, 255, 258, 270, 275, 296, 297, 310, 312, 322, 324, 325, 330, 333, 340]}, "dispersion_cm-1": {"(ζ, 0, 0)": {"ζ = 0": [0, 0, 0, 36, 36, 52, 53, 54, 66, 67, 67, 68, 74, 74, 85, 86, 86, 95, 105, 113, 130, 132, 133, 136, 143, 144, 145, 239, 249, 265, 267, 283, 285, 285, 303, 317, 319, 326, 343, 347, 356, 366], "ζ = 1/4*": [26, 29, 38, 45, 45, 51, 61, 62, 65, 68, 71, 73, 78, 81, 82, 82, 92, 96, 106, 114, 123, 128, 136, 137, 137, 142, 142, 243, 254, 262, 269, 279, 285, 287, 310, 318, 321, 328, 333, 341, 346, 349], "ζ = 1/2": [36, 43, 44, 45, 52, 57, 59, 64, 67, 74, 75, 78, 83, 84, 89, 89, 94, 96, 109, 114, 120, 121, 127, 134, 137, 141, 141, 250, 254, 258, 270, 275, 297, 297, 310, 313, 321, 322, 325, 329, 332, 345]}, "(ζ, ζ, 0)": {"ζ = 0": [0, 0, 0, 36, 36, 52, 53, 54, 66, 67, 67, 68, 74, 74, 85, 86, 86, 95, 105, 113, 130, 132, 133, 136, 143, 144, 145, 239, 249, 265, 267, 283, 285, 285, 303, 317, 319, 326, 343, 347, 356, 366], "ζ = 1/4*": [27, 39, 40, 42, 50, 51, 52, 60, 67, 67, 68, 70, 79, 81, 84, 84, 87, 98, 109, 122, 124, 125, 134, 138, 140, 141, 142, 243, 255, 258, 276, 285, 291, 292, 304, 318, 320, 332, 332, 335, 343, 343], "ζ = 1/2": [28, 28, 36, 40, 40, 43, 45, 54, 58, 59, 59, 61, 71, 71, 77, 87, 89, 106, 120, 120, 130, 135, 135, 138, 143, 145, 145, 247, 248, 255, 288, 300, 300, 302, 303, 304, 323, 323, 338, 341, 341, 346]}, "(0, 0, ζ)": {"ζ = 0": [0, 0, 0, 36, 36, 53, 53, 53, 66, 67, 67, 68, 74, 74, 85, 86, 86, 96, 105, 113, 130, 132, 132, 136, 143, 144, 145, 239, 239, 265, 265, 283, 285, 297, 303, 303, 319, 319, 343, 343, 366, 368], "ζ = 1/4*": [13, 13, 20, 34, 34, 51, 53, 53, 63, 67, 67, 71, 74, 74, 83, 86, 86, 94, 108, 114, 131, 132, 132, 136, 141, 144, 146, 239, 239, 265, 265, 283, 284, 297, 303, 303, 320, 320, 341, 341, 366, 367], "ζ = 1/2": [21, 21, 30, 30, 36, 42, 52, 52, 62, 68, 68, 74, 75, 75, 80, 86, 86, 93, 110, 113, 132, 132, 132, 138, 138, 143, 146, 239, 239, 265, 265, 283, 284, 297, 303, 303, 322, 322, 339, 339, 367, 367]}}, "density_of_states": {"bin_width_cm-1": 20, "percent_of_modes": [0, 6, 11, 16, 9, 6, 12, 5, 0, 0, 0, 0, 6, 3, 7, 6, 10, 3, 0]}, "mean_frequency_cm-1": 163, "mean_frequency_by_element_cm-1": {"Ag": 82, "Al": 275, "Te": 103}, "debye_temperature_of_the_mean_frequency_K": 313, "widest_gap_cm-1": 93, "branch_groups": [{"branches": 27, "range_cm-1": [0, 146], "kinetic_energy_percent": {"Te": 82, "Ag": 11}}, {"branches": 15, "range_cm-1": [239, 368], "kinetic_energy_percent": {"Al": 88, "Te": 12}}], "zero_point_energy_meV_per_atom": 30.3, "vibrational_free_energy_meV_per_atom": {"50 K": 29, "100 K": 23, "200 K": -1, "298 K": -36, "600 K": -184, "1000 K": -441}, "vibrational_entropy_J_per_K_mol_atoms": {"50 K": 7.0, "100 K": 16.0, "200 K": 29.3, "298 K": 38.3, "600 K": 55.1, "1000 K": 67.7}, "isochoric_heat_capacity_J_per_K_mol_atoms": {"50 K": 10.1, "100 K": 16.2, "200 K": 21.6, "298 K": 23.3, "600 K": 24.5, "1000 K": 24.8}, "isochoric_specific_heat_at_298_K_J_per_g_K": 0.258, "mean_on_site_force_constant_N_per_m": {"Ag": 56, "Al": 131, "Te": 111}, "rms_displacement_along_one_axis_at_298_K_Å": {"Ag": 0.162, "Al": 0.115, "Te": 0.116}, "rms_displacement_along_one_axis_at_0_K_Å": {"Ag": 0.052, "Al": 0.055, "Te": 0.042}, "rms_displacement_by_axis_at_298_K_Å": {"Ag": {"c": 0.159, "perpendicular to c": 0.164}, "Al": {"c": 0.119, "perpendicular to c": 0.113}, "Te": {"c": 0.114, "perpendicular to c": 0.116}}}, "ground_state": {"method": "r²SCAN+rVV10", "program": "dft", "energy_above_hull_meV_per_atom": 8, "magnetic_order": "none"}, "notes_on_the_results": {"notes": ["The zone's boundary is listed only where a wave doubles the cell. The softest mode there has 78% of its kinetic energy on Te and 12% on Ag, and moves the atoms mostly perpendicular to c. Ag moves furthest.", "The remaining notes are on the crystal's structure and ground state.", "Another structure of this formula, one built by analogy with a form of AgIn₅Te₈, in space group C2, lies 6 meV per atom below the crystal."]}, "run_times": {"this_property": ["r²SCAN+rVV10 single point (14 atoms, 64 k-points): 25 s on 4 vCPUs (AMD EPYC).", "r²SCAN+rVV10 single point, 57 runs: from 10 s (14 atoms, 64 k-points) to 45 s (28 atoms, 32 k-points) on 16 vCPUs (AMD EPYC), summing to 26 min.", "r²SCAN DFPT permittivity and Born charges with their ground state (14 atoms, 64 k-points, further k-points of its own for the field's response): 47 s on 16 vCPUs (AMD EPYC).", "phonopy, phonon spectrum and thermal properties from given force constants (14 atoms): 2 s on 4 vCPUs (AMD EPYC).", "phonopy, phonon density of states from given force constants (14 atoms): 2 s on 4 vCPUs (AMD EPYC).", "phonopy, phonon dispersion from given force constants (14 atoms): 2 s on 4 vCPUs (AMD EPYC).", "Together these used 7.2 vCPU-hours."]}}